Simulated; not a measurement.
{"formula": "Tl2ZnPdF6", "space_group": "P4/mmm", "property": "refractive index and optical absorption", "method": {"name": "r²SCAN by independent particles, moved to HSE06's gap, without excitons, local fields, phonons or spin–orbit coupling", "program": "dft", "known_error": "We have no test on magnets, and in our tests on 54 other crystals with direct gaps over 1.2 eV, it missed the refractive index measured below the gap by 3% on average."}, "notes": ["In a magnet one shift for all transitions is crude, and those within an ion's own shell, which colour many such crystals, are missing. With Tl, spin–orbit coupling could lower the edge by anything from almost nothing to about 1.2 eV, and no value from this spectrum is corrected for that. If p, d or f levels of Tl form a band edge, spin–orbit coupling mixes them, which can brighten a weak or forbidden transition, though not one that parity forbids, and can shrink the spread between polarisations.", "Spin–orbit coupling, which is left out, may change the gap and this spectrum.", "The onsets share the error of HSE06's gap. In our one test on a magnet of a 4d or 5d metal HSE06's gap was about 2 eV wider than the measured one, and in 44 magnetic insulators of 3d metals it missed by 0.7 eV on average.", "The remaining notes are on the crystal's structure and ground state.", "r²SCAN can choose the wrong magnetic order, or give one to a crystal that really has none."], "caution": "The crystal's structure or ground state is in some doubt; see the notes after the results.", "values": {"refractive_index_at_long_wavelengths": 1.9, "electronic_permittivity": 3.61, "refractive_index_at_589_nm": 1.97, "refractive_index_at_589_nm_by_polarisation": {"across c": 2.02, "along c": 1.85}, "birefringence_at_long_wavelengths": 0.121, "birefringence_at_589_nm": 0.169, "abbe_number": 16, "onset_of_direct_absorption_at_1_per_μm_eV": 3.66, "onset_above_band_gap_eV": 0.07, "onset_of_direct_absorption_at_10_per_μm_eV": 3.84, "direct_absorption_at_589_nm_per_μm": 0, "efficiency_of_an_ideal_solar_cell_0.5_μm_thick_by_direct_absorption_percent": 0.7}, "structure": {"cell": {"a": 4.236, "c": 8.36}, "sites": [["Tl", "2g", 0, 0, 0.2445], ["Zn", "1c", 0.5, 0.5, 0], ["Pd", "1d", 0.5, 0.5, 0.5], ["F", "2e", 0, 0.5, 0.5], ["F", "2f", 0, 0.5, 0], ["F", "2h", 0.5, 0.5, 0.2362]], "relaxed_in": "r²SCAN", "starting_structure": "a calculated one, made by putting other elements into a structure from the Materials Project or the Crystallography Open Database and relaxing it with the learned potential PET-OMat"}, "ground_state": {"method": "r²SCAN", "program": "dft", "energy_above_hull_meV_per_atom": 8, "magnetic_order": "antiferromagnetic"}, "notes_on_the_results": {"notes": ["Every transition is moved up by 1.77 eV, which makes the least direct gap 3.66 eV, as in HSE06. The band gap in HSE06 is 3.59 eV, and without phonons nothing is absorbed between the two.", "The transition across r²SCAN's least direct gap is weak: its Kane energy 2|p|²/m is 0.45 eV, as a mean over polarisations (0.67 across c and 0.00 along c). The first transition at that point whose mean Kane energy is 1 eV or more lies 0.33 eV higher.", "Some polarisation reaches 1 per μm at 3.66 eV, and at 4.11 eV all of them do, a spread of 0.45 eV. By axis, it is first reached at 3.66 eV across c and 4.11 eV along c.", "Up to 11 eV, the mean ε₂, smoothed by 0.1 eV, has peaks of 4.8 at 4.1 eV, 1.3 at 5.7 eV, 3.8 at 8.2 eV and 5.3 at 10.3 eV.", "The remaining notes are on the crystal's structure and ground state.", "Without a U, the gap in r²SCAN of a compound with moments on an open d shell can be several times too narrow."]}, "run_times": {"this_property": ["HSE06 single point with band energies (20 atoms, 32 k-points, bands at 1 k-point, spin-polarised): 73 s on 16 vCPUs (Intel Xeon).", "r²SCAN single point with independent-particle optics (20 atoms, 150 k-points, 75-point k-mesh for the optics, 171 bands, k·p interpolation between the k-points, spin-polarised): 37 s on 16 vCPUs (Intel Xeon).", "r²SCAN single point with independent-particle optics (20 atoms, 150 k-points, 1 k-point for the optics, 40 empty bands, spin-polarised): 37 s on 16 vCPUs (Intel Xeon).", "Together these used 39 vCPU-minutes."]}}